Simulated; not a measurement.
{"formula": "Bi2NiO6", "space_group": "P4_2/mnm", "property": "pair of antisites", "of": {"defect": "Bi and Ni on each other's sites", "charge": 0}, "method": {"name": "r²SCAN+U (U = 2.4 eV on Ni) supercell, relaxed in a fixed cell", "program": "dft", "known_error": "It wasn't checked against measurement; in our tests larger cells changed it by up to 0.52 eV, and may change it by more where the two atoms aren't neighbours or leave their sites."}, "notes": ["Only the neutral defect was calculated, though in a crystal with a gap a charged one may cost less.", "The values leave out spin–orbit coupling.", "The remaining notes are on the crystal's structure and ground state.", "In our tests on oxides of divalent Mn or Ni, the gap in r²SCAN with a U was mostly too narrow, by up to 1.8 eV.", "r²SCAN+U can choose the wrong magnetic order, or give one to a crystal that really has none."], "caution": "The crystal's structure or ground state is in some doubt; see the notes after the results.", "structure": {"cell": {"a": 4.83, "c": 9.727}, "sites": [["Bi", "4e", 0, 0, 0.3329], ["Ni", "2a", 0, 0, 0], ["O", "4f", 0.3012, 0.3012, 0], ["O", "8j", 0.309, 0.309, 0.3366]], "relaxed_in": "r²SCAN+U (U = 2.4 eV on Ni)", "starting_structure": "a calculated one from the Materials Project"}, "values": {"energy_to_exchange_two_nearby_atoms_eV": null}, "ground_state": {"method": "r²SCAN+U", "program": "dft", "energy_above_hull_meV_per_atom": 13, "magnetic_order": "antiferromagnetic"}, "notes_on_the_results": {"notes": ["Its energy isn't settled. The electrons or holes that it frees crowd the bands of so small a supercell, which can make its energy far too high. In a supercell of 108 atoms that repeats every 10.8 Å, the calculation gave 0.53 eV for the exchange of Bi–Ni (3.24 Å). That is after 0.98 eV was taken off, by an estimate, for electrons or holes that crowd the bands. The cell's net moment changed by 0.98 μB. A lone swap's energy in this crystal may be very different, so nothing here counts as a value. A learned potential (PET-OMat) gave DFT its first guess.", "The remaining notes are on the crystal's structure and ground state.", "The ground state's band edges weren't searched for again with spin–orbit coupling, so its gap with that may be too wide."]}, "run_times": {"this_property": ["The learned potential PET-OMat, relaxations of a supercell with an antisite pair (108 atoms, 1 defect position): 70 s on 16 vCPUs (AMD EPYC).", "r²SCAN+U relaxation in a fixed cell, 2 runs (108 atoms, 12 k-points, spin-polarised): 3.8 min (5 steps) and 18 min (22 steps) on 16 vCPUs (AMD EPYC).", "r²SCAN+U single point, 3 runs (108 atoms, spin-polarised): from 3.4 min (12 k-points) to 6.9 min (36 k-points) on 16 vCPUs (AMD EPYC), summing to 16 min.", "r²SCAN+U single point, 2 runs (36 atoms, spin-polarised): 74 s (36 k-points) and 5.5 min (108 k-points) on 4 vCPUs (Intel Xeon).", "Together these used 11 vCPU-hours.", "Its runs, timed or not, include those on the perfect crystal."]}}